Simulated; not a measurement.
{"formula": "LiPa2PuS4", "space_group": "P2/m", "property": "plasma frequency and Fermi velocity", "method": {"name": "r²SCAN", "program": "The DFT code and BoltzTraP2 26.3.1", "known_error": "In our tests on 28 metals, its plasma frequencies missed the measured ones by 13% in the median and were mostly too high, most of all in the magnets Fe and FeSn, at 1.7 and 2.6 times the measured."}, "notes": ["BoltzTraP2 interpolated the bands from 348 irreducible k-points. The sums over the Fermi surface are at 300 K, without spin–orbit coupling. The plasma frequency is Drude's, unscreened. All electrons are taken to have one mean free path λ, which isn't calculated. Correlations that make electrons heavier are left out.", "In reality an actinide's 5f bands are much changed by spin–orbit coupling and by correlation, which are left out, so these figures are only a rough guide wherever those bands reach the Fermi level.", "These are the figures of the magnetic order that is given, and can change much with that order.", "The remaining notes are on the crystal's structure and ground state.", "Few compounds of Pa have been made, so a missing competing phase is likelier than usual.", "A partly filled 5f shell has several states in r²SCAN, and a calculation can end in one that is up to 0.1 eV per atom above the lowest, with another gap and another ranking of the magnetic orders. In our tests, r²SCAN's volumes for metals with moments on uranium, plutonium or americium ran from 6% too small to 15% too large.", "DFT can miss strong correlation in the 5f bands of protactinium and plutonium, so the real states at the Fermi level may be quite different.", "r²SCAN can give a metal moments that are too large, or that the real one lacks, and can choose the wrong order."], "caution": "The crystal's structure or ground state is in some doubt; see the notes after the results.", "structure": {"cell": {"a": 6.59, "b": 3.791, "c": 7.061, "beta": 107.92}, "sites": [["Li", "1a", 0, 0, 0], ["Pa", "1f", 0, 0.5, 0.5], ["Pa", "1g", 0.5, 0, 0.5], ["Pu", "1e", 0.5, 0.5, 0], ["S", "2m", 0.2432, 0, 0.7585], ["S", "2n", 0.2377, 0.5, 0.2387]], "relaxed_in": "r²SCAN", "starting_structure": "a calculated one from the Alexandria database"}, "values": {"plasma_frequency_eV": 1.24, "rms_fermi_velocity_1e5_m_per_s": 1.72, "resistivity_times_mean_free_path_1e-16_ohm_m2": 59.8, "lowest_plasma_frequency_eV": 1.07, "highest_plasma_frequency_eV": 1.52, "resistivity_times_mean_free_path_along_best_axis_1e-16_ohm_m2": 39.7, "resistivity_times_mean_free_path_along_worst_axis_1e-16_ohm_m2": 82.3, "spin_polarisation_of_current_percent": 63}, "ground_state": {"method": "r²SCAN", "program": "dft", "energy_above_hull_meV_per_atom": 39, "magnetic_order": "ferrimagnetic"}, "notes_on_the_results": {"notes": ["The plasma frequency is 1.52 eV at 9° from c and 1.07 across that direction, with a root mean square of 1.24.", "The resistivity times λ is 39.7 × 10⁻¹⁶ Ω m² at 6° from c, 78.2 at 6° from the normal to the bc plane and 82.3 along b, with a harmonic mean of 59.8.", "The mean plasma frequency is 1.12 eV for the majority spin and 0.53 eV for the minority spin, which add in squares. In these sums the two spins have 0.36 and 0.05 states per eV and atom, with root-mean-square velocities of 1.66 and 2.05 × 10⁵ m/s. With one relaxation time, the current's spin polarisation is 63%, in favour of the majority spin.", "The remaining notes are on the crystal's structure and ground state.", "The ground state's moments on protactinium and plutonium are the spins alone, without the orbital moments that spin–orbit coupling brings. The real moments on protactinium and plutonium, and their order, may be quite different, and in many such metals they vanish."]}, "run_times": {"this_property": ["r²SCAN single point with band energies, 3 runs (8 atoms, 528 k-points, spin-polarised): from 67 s (bands at 320 k-points) to 2.0 min (bands at 126 k-points) on 16 vCPUs (Intel Xeon), summing to 4.8 min.", "BoltzTraP2, band interpolation and Boltzmann transport, 2 runs (8 atoms, 14 bands): 6 s (126 irreducible k-points) and 7 s (348 irreducible k-points) on 4 vCPUs (Intel Xeon).", "Together these used 78 vCPU-minutes."]}}